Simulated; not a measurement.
{"formula": "CaFeF6", "space_group": "P-1", "property": "band gap and magnetic moments under pressure", "method": {"name": "r²SCAN+U (U = 2.5 eV on Fe), from cells of slightly less and more volume with the shape and atoms relaxed, at 0 K", "program": "dft", "known_error": "In our tests of r²SCAN on nine mostly stiff crystals without moments, the gap's dE/d ln V was on average 1.0 eV from the measured one and its dE/dP 7 meV per GPa, though a soft crystal's error per GPa can be many times that, and those tests say nothing of a magnet's slopes."}, "notes": ["The remaining notes are on the crystal's structure and ground state.", "In our tests on five chlorides and bromides, the gap in r²SCAN with a U was up to 1.5 eV too narrow. We have tested no fluoride, whose gap may be several eV too narrow.", "r²SCAN+U can choose the wrong magnetic order, or give one to a crystal that really has none.", "With a U, an order of the d orbitals can distort a crystal far more than it really does."], "caution": "Some of these results are doubtful; see the notes after them.", "structure": {"cell": {"a": 4.872, "b": 5.281, "c": 5.384, "alpha": 66.87, "beta": 67.22, "gamma": 63.71}, "sites": [["Ca", "1a", 0, 0, 0], ["Fe", "1h", 0.5, 0.5, 0.5], ["F", "2i", 0.1433, 0.7197, 0.7141], ["F", "2i", 0.2763, 0.5595, 0.2782], ["F", "2i", 0.4076, 0.1536, 0.7355]], "relaxed_in": "r²SCAN+U (U = 2.5 eV on Fe)", "starting_structure": "a calculated one from the Materials Project"}, "values": {"gap_slope_with_pressure_meV_per_GPa": 16.3, "gap_slope_with_log_volume_eV": -0.23, "least_direct_gap_slope_with_log_volume_eV": -0.41, "log_moment_slope_with_log_volume": 0.04, "hydrostatic_bulk_modulus_GPa": 14.3}, "ground_state": {"method": "r²SCAN+U", "program": "dft", "energy_above_hull_meV_per_atom": 30, "band_gap_eV": 0.67, "magnetic_order": "ferromagnetic", "kind_of_order_is_decided_in_this_method": false}, "notes_on_the_results": {"notes": ["With 2% less and more volume (steps of 0.02 in ln V), and the shape and atoms relaxed, in the same magnetic order, the pressure changes by +0.31 and −0.26 GPa, which is a bulk modulus of 14.3 GPa. Each 1% of volume changes a by 0.87%, b by 0.24% and c by 0.36%, and the angles too.", "The r²SCAN+U gap changes by +4 meV when squeezed and by −5 meV when stretched, so dE/d ln V is −0.23 eV and dE/dP is 16.3 meV per GPa.", "The least direct gap changes by +9 meV when squeezed and by −7 meV when stretched, so its dE/d ln V is −0.41 eV and its dE/dP is 28.4 meV per GPa.", "The integral of the spin density's size, which is 0.54 μB per atom, changes by −0.07% when squeezed and by +0.08% when stretched, so d ln m/d ln V is 0.04. The net moment doesn't change.", "A slope of under 1 eV in the volume is within the method's error, so even its sign is unsure.", "The remaining notes are on the crystal's structure and ground state.", "The crystal's relaxation began in space group R-3 with 8 atoms in the primitive cell, and didn't keep that symmetry.", "The crystal lies 30 meV per atom above another structure of this formula, one from our own calculations in space group C2/c.", "The magnetic order is undecided, since the lowest states are too close to rank with confidence."]}, "run_times": {"this_property": ["r²SCAN+U relaxation in a fixed cell, 11 runs (8 atoms, 392 k-points, spin-polarised): from 19 s (2 steps) to 42 s (6 steps) on 16 vCPUs (AMD EPYC), summing to 5.6 min.", "r²SCAN+U single point with band energies, 3 runs (8 atoms, 392 k-points, bands at 128 k-points, spin-polarised): 16 to 18 s each on 16 vCPUs (AMD EPYC), summing to 51 s.", "Together these used 1.7 vCPU-hours."]}}